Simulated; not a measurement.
{"material": "HfSeS on ZrSSe", "family": "stacked monolayers of transition-metal dichalcogenides", "design": {"first": "ZrSSe", "second": "HfSeS"}, "what": "The band offsets of one monolayer on another. The barrier for an electron is the second sheet's conduction edge less the first's, and for a hole the first's valence edge less the second's. Where a sheet's two faces are of different elements, the one named last faces the other sheet. A polar sheet's free structure may be given either way up. No sheet's stability was tested. Structures are Cartesian, in Å.", "method": "Each free sheet is relaxed in r²SCAN+rVV10 within its structure type, after a rough relaxation in PBEsol. Its band edges against the vacuum are HSE06's, with r²SCAN's shift by spin–orbit coupling. A slightly strained common cell, relaxed in r²SCAN+rVV10, adds the dipole that joining makes. It stands for a twisted or incommensurate stack, on which the spacing and binding depend. The sheets' mixing of states and screening of each other are left out, as are excitons, and an alloy is one ordered cell. All is in VASP, without spin polarisation.", "check_against_measurements": {"summary": "Five measured barriers for electrons, all between dichalcogenides of Mo, W or Pt, were missed by 0.07 eV on average, and the difference between two that share a sheet by 0.13 eV, against 0.29 for predicting no change. Three are differences of excitons' energies that neglect their binding, so are probably too small (Baranowski 2017, Catanzaro 2023, Zhao 2024), one is converted from a valence offset (Li 2021, with Goryca 2019's gaps), and the only one from tunnelling spectra was missed by 0.26 eV (Zhang 2025). No polar sheet, no sheet of Zr, Hf or Pd, and no gap or binding energy was checked.", "properties": {"barrier for electrons": {"bar": "missed, with only five measured junctions and four independent changes, where it asks for six of each (their error in a change was 0.13 eV, against 0.29 for predicting none)", "least_change_taken_as_resolved": "0.3 eV"}}, "failed": {"barrier for holes": "an error in a change of 1.12 eV, against a bar of 0.35 and 1.07 for predicting no change, mostly through three doubtful measurements among nine"}}, "caution": "Some of these results are doubtful; see the notes after them.", "first": {"name": "ZrSSe", "formula": "ZrSeS", "structure_type": "octahedra, like CdI₂", "edges_against_the_facing_vacuum_eV": {"r2SCAN": {"valence": -6.253, "conduction": -5.174}, "HSE06": {"valence": -6.505, "conduction": -5.016}, "HSE06_with_spin_orbit_shift": {"valence": -6.389, "conduction": -5.012}}, "edges_in_this_cell's_zone": ["Γ", "M"], "gap_eV": 1.376, "least_direct_gap_eV": 1.981, "vacuum_rise_from_far_to_facing_side_eV": 0.084, "before_relaxing": {"symbols": ["S", "Zr", "Se"], "cell": [[3.6751, 0.0, 0.0], [-1.83755, 3.18273, 0.0], [0.0, 0.0, 17.151943]], "positions": [[-0.0, 2.12182, 7.0], [0.0, 0.0, 8.450097], [1.83755, 1.06091, 10.151943]]}, "relaxed": {"symbols": ["S", "Zr", "Se"], "cell": [[3.73564, 0.0, 0.0], [-1.86782, 3.235159, 0.0], [0.0, 0.0, 17.006284]], "positions": [[-0.0, 2.156773, 7.0], [-0.0, 0.0, 8.38677], [1.86782, 1.078386, 10.006284]]}}, "second": {"name": "HfSeS", "formula": "HfSeS", "structure_type": "octahedra, like CdI₂", "edges_against_the_facing_vacuum_eV": {"r2SCAN": {"valence": -6.076, "conduction": -4.917}, "HSE06": {"valence": -6.325, "conduction": -4.769}, "HSE06_with_spin_orbit_shift": {"valence": -6.178, "conduction": -4.767}}, "edges_in_this_cell's_zone": ["Γ", "M"], "gap_eV": 1.411, "least_direct_gap_eV": 2.289, "vacuum_rise_from_far_to_facing_side_eV": -0.069, "before_relaxing": {"symbols": ["S", "Hf", "Se"], "cell": [[3.6465, 0.0, 0.0], [-1.82325, 3.157962, 0.0], [0.0, 0.0, 17.129279]], "positions": [[-0.0, 2.105308, 7.0], [0.0, 0.0, 8.438812], [1.82325, 1.052654, 10.129279]]}, "relaxed": {"symbols": ["S", "Hf", "Se"], "cell": [[3.689182, 0.0, 0.0], [-1.844591, 3.194925, 0.0], [0.0, 0.0, 16.992775]], "positions": [[-0.0, 2.12995, 7.0], [-0.0, 0.0, 8.385896], [1.844591, 1.064975, 9.992775]]}}, "alignment": "type II, with electrons in ZrSSe and holes in HfSeS, 1.19 eV apart", "barriers_from_first_into_second_eV": {"electron": 0.216, "hole": -0.182}, "stack": {"principal_strains": [[-0.0062, -0.0062], [0.0063, 0.0063]], "spacing_A": 3.363, "rigid_binding_meV_per_A2": 13.65, "rise_of_second_sheet_by_the_dipole_eV": -0.029, "before_relaxing": {"symbols": ["S", "Zr", "Se", "S", "Zr", "Se", "S", "Zr", "Se", "S", "Zr", "Se", "S", "Zr", "Se", "S", "Zr", "Se", "S", "Zr", "Se", "S", "Hf", "Se", "S", "Hf", "Se", "S", "Hf", "Se", "S", "Hf", "Se", "S", "Hf", "Se", "S", "Hf", "Se", "S", "Hf", "Se"], "cell": [[9.822308, 0.0, 0.0], [-4.911154, 8.506368, 0.0], [0.0, 0.0, 23.338059]], "positions": [[4.20956, 0.81013, 7.0], [6.314341, 1.215195, 8.38677], [4.911155, 2.835456, 10.006284], [3.507967, 4.455717, 7.0], [5.612748, 4.860782, 8.38677], [4.209561, 6.481043, 10.006284], [0.701593, 2.025326, 7.0], [2.806374, 2.430391, 8.38677], [1.403187, 4.050652, 10.006284], [2.806374, 8.101303, 7.0], [0.0, 0.0, 8.38677], [8.419122, 1.620261, 10.006284], [-0.0, 5.670912, 7.0], [2.10478, 6.075977, 8.38677], [0.701594, 7.696238, 10.006284], [7.015934, 3.240521, 7.0], [-0.701593, 3.645586, 8.38677], [-2.10478, 5.265847, 10.006284], [-3.507967, 6.886108, 7.0], [-1.403187, 7.291173, 8.38677], [2.104781, 0.405065, 10.006284], [2.41478, 5.435847, 13.345284], [1.713187, 7.461173, 14.73118], [0.31, 5.840912, 16.338059], [5.221154, 3.005456, 13.345284], [4.519561, 5.030782, 14.73118], [3.116374, 3.410521, 16.338059], [8.027528, 0.575065, 13.345284], [7.325935, 2.600391, 14.73118], [5.922748, 0.98013, 16.338059], [-1.093187, 4.220652, 13.345284], [-1.79478, 6.245977, 14.73118], [6.624341, 4.625717, 16.338059], [1.713187, 1.790261, 13.345284], [1.011594, 3.815586, 14.73118], [-0.391593, 2.195326, 16.338059], [-0.391593, 7.866238, 13.345284], [3.817967, 1.385195, 14.73118], [-2.496374, 8.271303, 16.338059], [5.922748, 6.651043, 13.345284], [0.31, 0.17, 14.73118], [3.817967, 7.056108, 16.338059]]}, "relaxed": {"symbols": ["S", "Zr", "Se", "S", "Zr", "Se", "S", "Zr", "Se", "S", "Zr", "Se", "S", "Zr", "Se", "S", "Zr", "Se", "S", "Zr", "Se", "S", "Hf", "Se", "S", "Hf", "Se", "S", "Hf", "Se", "S", "Hf", "Se", "S", "Hf", "Se", "S", "Hf", "Se", "S", "Hf", "Se"], "cell": [[9.822308, 0.0, 0.0], [-4.911154, 8.506368, 0.0], [0.0, 0.0, 23.361328]], "positions": [[4.208557, 0.809852, 7.000652], [6.314903, 1.216067, 8.39995], [4.908854, 2.834346, 10.015451], [3.508023, 4.456647, 7.000708], [5.611709, 4.860982, 8.399912], [4.208291, 6.482612, 10.032489], [0.702839, 2.024626, 7.000402], [2.806294, 2.4292, 8.399374], [1.401592, 4.049842, 10.03172], [2.807053, 8.102353, 7.000361], [-5.7e-05, -0.000273, 8.396947], [8.421582, 1.623632, 10.026271], [-0.00013, 5.670581, 7.004894], [2.10489, 6.07591, 8.398795], [0.705455, 7.694929, 10.025812], [7.016038, 3.240164, 7.000699], [-0.70146, 3.646126, 8.398743], [-2.106363, 5.267886, 10.029961], [-3.5093, 6.88566, 7.0], [-1.403278, 7.291106, 8.399668], [2.10495, 0.401357, 10.030587], [2.416387, 5.43763, 13.387444], [1.713943, 7.460806, 14.763459], [0.310537, 5.84102, 16.360147], [5.223807, 3.006898, 13.400123], [4.519107, 5.031344, 14.763529], [3.116075, 3.410544, 16.360607], [8.025267, 0.571512, 13.390895], [7.326243, 2.60084, 14.764117], [5.922796, 0.97943, 16.360144], [-1.091543, 4.218106, 13.389613], [-1.795063, 6.246488, 14.763208], [6.624517, 4.626559, 16.360642], [1.713333, 1.792029, 13.387666], [1.011307, 3.81541, 14.763198], [-0.392199, 2.194626, 16.359782], [-0.396034, 7.86745, 13.391139], [3.817431, 1.384426, 14.76407], [-2.496948, 8.271863, 16.361328], [5.925324, 6.651402, 13.38605], [0.31016, 0.169671, 14.762661], [3.818197, 7.055706, 16.360933]]}}, "notes_on_the_results": {"warnings": ["One barrier is too near zero for this method to settle the type of alignment."]}, "run_times": ["r²SCAN+rVV10 relaxation of a free sheet in VASP, on 9×9 k-points, 2 runs (3 atoms): 398 to 1,118 s each on 16 vCPUs (AMD EPYC).", "r²SCAN and HSE06 bands of a free sheet in VASP, on 12×12 k-points, 2 runs (3 atoms): 125 to 145 s each on 16 vCPUs (Intel Xeon).", "r²SCAN bands of a free sheet with spin–orbit coupling in VASP, on 24×24 k-points, 2 runs (3 atoms): 272 to 318 s each on 16 vCPUs (AMD EPYC, Intel Xeon).", "r²SCAN+rVV10 search for the stack's spacing in VASP, on 3×3 k-points (42 atoms): 878 s on 16 vCPUs (AMD EPYC).", "r²SCAN+rVV10 relaxation of the stack in VASP, on 3×3 k-points (42 atoms): 1,848 s on 16 vCPUs (AMD EPYC).", "r²SCAN+rVV10 energy and dipole of the stack in VASP, on 3×3 k-points (42 atoms): 1,077 s on 16 vCPUs (AMD EPYC).", "r²SCAN+rVV10 energy and dipole of the stack's lower sheet in VASP, on 3×3 k-points (21 atoms): 854 s on 16 vCPUs (AMD EPYC).", "r²SCAN+rVV10 energy and dipole of the stack's upper sheet in VASP, on 3×3 k-points (21 atoms): 784 s on 16 vCPUs (AMD EPYC)."]}